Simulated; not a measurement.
{"formula": "SnAs", "space_group": "Fm-3m", "property": "Mössbauer parameters", "of": {"nucleus": "119Sn"}, "method": {"name": "r²SCAN", "program": "dft", "known_error": "In our tests its isomer shifts missed 27 measured ones by 0.12 mm/s on average, and its splittings were typically a quarter off, and too large for tin(II)."}, "notes": ["The parameters are for atoms at rest.", "The isomer shift is against CaSnO₃ or SnO₂, from the density at the nucleus by a straight line that is fitted to measured shifts. How well it ranks similar crystals hasn't been tested.", "The values leave out spin–orbit coupling.", "The remaining notes are on the crystal's structure and ground state.", "A real form can lie above another if it is made at high pressure or temperature. DFT can also misrank two forms, as r²SCAN puts rutile above anatase, and hcp Co above bcc."], "values": {"sites": {"Sn": {"isomer_shift_mm_per_s": 2.53, "quadrupole_splitting_mm_per_s": 0}}}, "structure": {"cell": {"a": 5.75}, "sites": [["Sn", "4a", 0, 0, 0], ["As", "4b", 0.5, 0.5, 0.5]], "relaxed_in": "r²SCAN", "starting_structure": "a calculated one from the Materials Project"}, "ground_state": {"method": "r²SCAN", "program": "dft", "energy_above_hull_meV_per_atom": 29, "magnetic_order": "none"}, "notes_on_the_results": {"notes": ["By Löwdin's projections, Sn's valence shell holds 1.56 s and 2.10 p electrons. These counts move charge from anions to cations, so they compare only between sites with like neighbours, and to about 0.03 electron. In a few test crystals an s electron was worth about +3.6 mm/s of shift, and a p electron −0.4.", "The remaining notes are on the crystal's structure and ground state.", "The crystal lies 29 meV per atom above another structure of this formula, one built by analogy with a form of GeAs, in space group C2/m."]}, "run_times": {"this_property": ["r²SCAN single point with electric field gradients, 2 runs (2 atoms): 6 s (28×28×28 k-mesh) and 7 s (20×20×20 k-mesh) on 4 vCPUs.", "r²SCAN single point (2 atoms, 16×16×16 k-mesh): 2 s on 4 vCPUs (AMD EPYC).", "Together these used 60 vCPU-seconds."]}}